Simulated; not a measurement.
{"compound": "Fe(C16H22Si2)", "formula": "C16H22FeSi2", "g_per_mol": 326.4, "ligands_with_charges_guessed_from_their_bond_lengths": {"C16H22Si2": "C=C([Si](C)(C)[c-]1cccc1)[Si](C)(C)[c-]1cccc1, bound by 10 C"}, "crystal": "The start is a measured structure (at 110 K, Majchrzak et al., 2005, doi:10.1021/om050194x; COD 4061469). As it's used here, it's in P2_1/c and is made of molecules, with 4 C16H22FeSi2 in a primitive cell.", "method": "Plane-wave PAW DFT in VASP 6.6.1, at 520 eV, without spin–orbit coupling. rev-vdW-DF2 relaxed the crystal, with its cell and in its starting symmetry unless a mode at Γ proved clearly unstable, and the free molecule. r²SCAN-D4, r²SCAN+rVV10 and, in all but the dearest crystals, PBE0-D4 are single points on those structures. The compound is taken to stay this crystal and to evaporate whole: melting, other crystal forms, the loss of a ligand and decomposition weren't calculated, so a value doesn't show that it can be sublimed. Each molecule is in a cube that keeps it over 9 Å from its images, with a dipole correction. The crystal's k-mesh is 2×2×2 for its energies, in a primitive cell of 9.7×12.6×13.0 Å, and repeats over at least 10.5 Å for its relaxation. PBE0's exact exchange is cut off at 7 Å in both phases. No larger or smaller molecule was tried in the vapour. Its vibrations weren't calculated, so it has no vapour pressure, and the crystal's stability is untested.", "known_errors": ["In a check against measurements, rev-vdW-DF2 met our marks for enthalpies and temperatures, but missed our mark for changes between like compounds. They're mostly halides, carbonyls, cyclopentadienyls and β-diketonates, with no amide or alkoxide. Some vibrations, single points and gases' shapes were redone after its first scores.", "On 69 measured crystals the enthalpy's mean error was 13% in rev-vdW-DF2, 13% in r²SCAN-D4, 19% in r²SCAN+rVV10 and 11% in PBE0-D4, with biases of +8%, +3%, +17% and +3%. Part of that is the measurements', as two of one compound differ by 13% on average, in the 39 that have several. In rev-vdW-DF2 the change between 92 like pairs was off by 14 kJ/mol (81% of its mean size), with the right sign in 40 of the 53 changes of 10 kJ/mol or more.", "On 29, the kelvins at which a measured pressure is reached were off by 8%, 12%, 8% and 12%, in that order of methods, and the pressures by a mean 1.0, 1.6, 1.0 and 1.7 powers of ten. For the 16 metal-organics, hypothetical packings included, log10 of the calculated pressure over the measured one averaged +1.2, +1.9, +0.1 and +2.4, and 9 M(acac)3's entropies of sublimation were 12 to 20% too high, which r²SCAN+rVV10's high enthalpies offset.", "Hypothetical packings were off by 24% in 25 enthalpies and 15% in 6 temperatures, in rev-vdW-DF2. The worst temperature, ZrBr4's, was off by -44%.", "A second DFT program, our DFT code, repeated 44 early crystals' static energies on the same structures. It differed by a mean 1.5% in r²SCAN+rVV10, but was always lower in rev-vdW-DF2: by 4 to 7% for compounds with carbon, and by up to 18% for halides.", "In small crystals, 680 eV (six tested) or finer grids (five) moved the static energies by 0.6% at most. Another 3 Å on the least vacuum and the mesh's least repeat (eleven) moved them by up to 0.3%, or 2% in SbI3. A larger cell for the vibrations moved six crystals' entropies by up to 1.6%, and their lowest optical modes by up to 7%, but in 39 whose first cell had forces of over 0.04 eV/Å it moved the entropy by up to 6%, and in 17 of those a low mode by 10 to 58%. ", "For a random 30 early molecules of over 35 atoms, a longer search of the gas's shapes, from another seed, gained at most 0.6 kJ/mol (0.3% of the static energy). "], "spin": {"net_unpaired_electrons": "0", "about": "No other spin of the crystal's own molecule was calculated."}, "sublimation": [{"change": "Fe(C16H22Si2), crystal → Fe(C16H22Si2), gas", "static_energy_kJ_per_mol": {"rev-vdW-DF2": 113.9, "r²SCAN-D4": 102.4, "r²SCAN+rVV10": 117.0, "PBE0-D4": 101.8, "range": "15.2 kJ/mol, 14% of their mean size"}, "enthalpy_at_298_K_kJ_per_mol_guessed_as_2RT_less": {"rev-vdW-DF2": 109.0, "r²SCAN-D4": 97.4, "r²SCAN+rVV10": 112.0, "PBE0-D4": 96.8, "range": "15.2 kJ/mol, 15% of their mean size"}}], "parts_of_the_first_static_energy_kJ_per_mol": {"parting_the_rigid_molecules_in_rev-vdW-DF2": 117.9, "their_relaxing_in_the_gas_in_rev-vdW-DF2": -4.0, "the_D4_term_of_r²SCAN-D4": 73.3, "the_D4_term_of_PBE0-D4": 118.9}, "in_rev-vdW-DF2": {"mean_bonds_Å": {"measured": {"Fe–C": 2.05}, "relaxed_crystal": {"Fe–C": 2.042}, "gas": {"Fe–C": 2.037}}, "crystal": {"density_g_per_cm3": 1.398, "short_contacts_between_molecules_Å": {"C···H": 2.6, "Si···H": 3.25, "H···H": 2.27, "Fe···C": 4.29}, "space_group": "P2_1/c", "hall_symbol": "-P 2ybc", "cell_Å_and_degrees": [9.702, 12.983, 14.264, 90.0, 120.349, 90.0], "fractional_sites": "Fe 0.9288 0.8598 0.1188; Si 0.3348 0.7927 0.2640; Si 0.1973 0.9475 0.3782; C 0.3331 0.7531 0.4566; C 0.3025 0.8248 0.3801; C 0.4620 0.8893 0.2440; C 0.4306 0.6621 0.2859; C 0.1946 0.9594 0.5084; C 0.2934 0.0646 0.3573; C 0.8724 0.7453 0.0081; C 0.9094 0.8382 0.9711; C 0.7527 0.9608 0.0939; C 0.7373 0.8666 0.1403; C 0.0097 0.7179 0.1100; C 0.0693 0.8677 0.0502; C 0.9066 0.0037 0.1676; C 0.8813 0.8517 0.2422; C 0.1339 0.7929 0.1370; C 0.9884 0.9365 0.2607; H 0.3075 0.7650 0.5226; H 0.3829 0.6771 0.4564; H 0.4745 0.8655 0.1744; H 0.4109 0.9673 0.2267; H 0.5835 0.8945 0.3150; H 0.4644 0.6482 0.2239; H 0.5405 0.6577 0.3663; H 0.3508 0.5990 0.2806; H 0.3167 0.9637 0.5789; H 0.1350 0.8928 0.5206; H 0.1299 0.0291 0.5084; H 0.2358 0.1357 0.3627; H 0.2839 0.0638 0.2770; H 0.4212 0.0695 0.4195; H 0.7587 0.7045 0.9673; H 0.8287 0.8800 0.8970; H 0.6645 0.9927 0.0154; H 0.6367 0.8135 0.1028; H 0.0198 0.6515 0.1599; H 0.1309 0.9359 0.0454; H 0.9543 0.0748 0.1545; H 0.9076 0.7859 0.2963"}, "gas": {"Fe(C16H22Si2)": {"search": "The learned potential OrbMol-v2 relaxed 16 shaken starts, with any groups turned, and no other isomer tried. DFT relaxed the shape that it has in the crystal's start, and the potential's lowest. They ended within 0.3 kJ/mol.", "ligand_atoms_at_bonding_distance": "Fe has 10 C", "dipole_D": 0.19, "structure_Å": "Fe 0.316 0.836 -1.245; Si 1.145 -1.555 1.182; Si -1.725 -0.029 1.448; C -1.347 -2.815 1.509; C -0.723 -1.624 1.417; C 1.978 -0.763 2.675; C 1.842 -3.286 0.938; C -3.565 -0.409 1.574; C -1.220 1.062 2.898; C 1.706 0.158 -2.565; C 2.256 1.196 -1.746; C -0.697 2.555 -1.649; C -1.234 1.462 -2.402; C 1.268 -0.897 -1.701; C 2.157 0.777 -0.380; C -0.799 2.223 -0.260; C -1.664 0.458 -1.475; C 1.545 -0.531 -0.332; C -1.403 0.918 -0.131; H -0.810 -3.771 1.468; H -2.435 -2.907 1.628; H 3.073 -0.824 2.575; H 1.710 0.297 2.792; H 1.691 -1.284 3.602; H 2.929 -3.227 0.765; H 1.675 -3.924 1.820; H 1.393 -3.788 0.066; H -3.810 -0.953 2.500; H -3.915 -1.012 0.722; H -4.138 0.531 1.574; H -0.199 1.457 2.785; H -1.261 0.504 3.846; H -1.904 1.923 2.980; H 1.611 0.180 -3.649; H 2.654 2.146 -2.098; H -0.263 3.464 -2.061; H -1.278 1.393 -3.487; H 0.781 -1.817 -2.023; H 2.476 1.359 0.484; H -0.455 2.846 0.565; H -2.091 -0.508 -1.741"}}}, "run_times": ["r²SCAN single point on a molecule, to choose its spin, in VASP (41 atoms): 100 s on 16 vCPUs (AMD EPYC).", "rev-vdW-DF2 relaxation of a crystal and its cell in VASP (164 atoms): 1,712 s on 16 vCPUs (AMD EPYC).", "single points on a crystal, up to r²SCAN+rVV10, in VASP (164 atoms): 758 s on 16 vCPUs (AMD EPYC).", "single points on a crystal, up to PBE0, in VASP (164 atoms): 13,839 s on 32 vCPUs (AMD EPYC).", "rev-vdW-DF2 single point on a molecule in its crystal's shape, in VASP (41 atoms): 126 s on 16 vCPUs (AMD EPYC).", "a search of a molecule's shapes, with the learned potential OrbMol-v2 (41 atoms): 127 s on 8 vCPUs (AMD EPYC).", "rev-vdW-DF2 relaxation of a molecule in VASP, 2 runs (41 atoms): 1,613 to 2,309 s each on 16 vCPUs (AMD EPYC, Intel Xeon).", "single points on a molecule, up to r²SCAN+rVV10, in VASP (41 atoms): 460 s on 16 vCPUs (AMD EPYC).", "single points on a molecule, up to PBE0, in VASP (41 atoms): 286 s on 16 vCPUs (AMD EPYC)."]}